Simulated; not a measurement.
{"formula": "Rb4Sb2S5", "space_group": "Cm", "property": "spin–orbit splittings at the band edges", "method": {"name": "r²SCAN with spin–orbit coupling", "program": "dft", "known_error": "In our tests on 11 semiconductors with no atom heavier than tellurium, r²SCAN's split-off energies were typically 5% under the measured ones (in Carrier and Wei, arXiv:cond-mat/0403409), while its gaps are usually too narrow, and its spin splittings have had only one test against measurement (Sakano et al., arXiv:1205.3005)."}, "notes": ["The bands, and so the gap, were made self-consistent with spin–orbit coupling, with no atom moved.", "Coordinates of k are in the reciprocal axes of the conventional cell.", "The remaining notes are on the crystal's structure and ground state.", "The gap in r²SCAN+rVV10 is typically 20 to 30% too narrow, by our tests."], "structure": {"cell": {"a": 10.532, "b": 7.873, "c": 9.321, "beta": 106.07}, "sites": [["Rb", "2a", 0, 0, 0], ["Rb", "2a", 0.0899, 0, 0.5695], ["Rb", "2a", 0.3407, 0, 0.3554], ["Rb", "2a", 0.6614, 0, 0.6332], ["Sb", "2a", 0.4264, 0, 0.8785], ["Sb", "2a", 0.7122, 0, 0.2592], ["S", "2a", 0.6732, 0, 0.9842], ["S", "4b", 0.0782, 0.2651, 0.2904], ["S", "4b", 0.4069, 0.2281, 0.7034]], "relaxed_in": "r²SCAN+rVV10", "starting_structure": "a calculated one from the Alexandria database"}, "values": {"r²SCAN_gap_without_the_coupling_eV": 2.5, "r²SCAN_gap_with_the_coupling_eV": 2.46, "valence_top_at": "zone-boundary point k = (1, 0, −0.5)", "conduction_bottom_at": "near k = (0.98, 0, 0.05)", "valence_spin_splitting_meV": 0, "valence_spin_splitting_coefficient_α_eV_Å": 0.07, "conduction_spin_splitting_meV": 7, "conduction_spin_splitting_coefficient_α_eV_Å": 0.17}, "ground_state": {"method": "r²SCAN+rVV10", "program": "dft", "energy_above_hull_meV_per_atom": 31, "magnetic_order": "none"}, "notes_on_the_results": {"notes": ["Without the coupling, neither edge is a threefold level that lies clear of the other bands, so no split-off energy is given.", "Spins at the valence edge: the band's two branches lie within 1 meV of each other. Near the zone-boundary point k = (1, 0, −0.5) they part by 2αk, with a linear coefficient α of 0.07 eV Å along [3 0 1], under 0.05 along [0 1 0], and next to nothing at right angles to both. The spins mix Rashba's pattern with Dresselhaus's. Their component along any one axis makes up at most 85% of their squared length, with each direction of k weighted by its splitting squared. Rashba's pattern makes up 67% of the spins' squared length, with the same weights.", "Spins at the conduction edge: the band's two branches lie 7.5 meV apart. The edge lies 0.035 Å⁻¹ from the zone-boundary point k = (1, 0, 0), where time reversal makes them meet, and 1.5 meV lower than the band there. Near that point they part by 2αk, with a linear coefficient α of 0.17 eV Å along [0 1 0], 0.13 roughly along [1 0 2], and next to nothing at right angles to both. The edge's offset is partly in a direction with less splitting, and parts the levels only as 0.022 Å⁻¹ would at the largest α. The spins mix Rashba's pattern with Dresselhaus's. Their component along any one axis makes up at most 58% of their squared length, with each direction of k weighted by its splitting squared. Rashba's pattern makes up 60% of the spins' squared length, with the same weights."]}, "run_times": {"this_property": ["r²SCAN single point, 2 runs (11 atoms): 7 s (30 k-points) and 16 s (128 k-points) on 4 vCPUs (AMD EPYC).", "r²SCAN single point with band energies (11 atoms, 30 k-points, bands at 66 k-points): 15 s on 16 vCPUs (Intel Xeon).", "r²SCAN single point with band energies (11 atoms, 30 k-points, bands at 27 k-points): 10 s on 4 vCPUs (AMD EPYC).", "r²SCAN+SOC single point with band energies (11 atoms, 30 k-points, with a search for the band edges over many further k-points): 82 s on 16 vCPUs (Intel Xeon).", "Together these used 28 vCPU-minutes."]}}